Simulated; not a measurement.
{"formula": "CsAl(NH2)4", "space_group": "P4/n", "property": "spin–orbit splittings at the band edges", "method": {"name": "r²SCAN with spin–orbit coupling", "program": "dft", "known_error": "In our tests on 11 semiconductors with no atom heavier than tellurium, r²SCAN's split-off energies were typically 5% under the measured ones (in Carrier and Wei, arXiv:cond-mat/0403409), while its gaps are usually too narrow, and its spin splittings have had only one test against measurement (Sakano et al., arXiv:1205.3005)."}, "notes": ["The bands, and so the gap, were made self-consistent with spin–orbit coupling, with no atom moved.", "The crystal has an inversion, which with time reversal keeps every level twofold, so no band's spins are split.", "Coordinates of k are in the reciprocal axes of the conventional cell.", "The remaining notes are on the crystal's structure and ground state.", "The gap in r²SCAN+rVV10 is typically 20 to 30% too narrow, by our tests."], "structure": {"origin_choice": 2, "cell": {"a": 7.392, "c": 5.208}, "sites": [["Cs", "2c", 0.25, 0.25, 0.2486], ["Al", "2a", 0.25, 0.75, 0], ["N", "8g", 0.0763, 0.6696, 0.2284], ["H", "8g", 0.0341, 0.4101, 0.7958], ["H", "8g", 0.0702, 0.7279, 0.4043]], "relaxed_in": "r²SCAN+rVV10", "starting_structure": "a calculated one from the Materials Project"}, "values": {"r²SCAN_gap_without_the_coupling_eV": 4.07, "r²SCAN_gap_with_the_coupling_eV": 4.07, "valence_top_at": "near k = (0.5, 0.5, 0.08)", "conduction_bottom_at": "Γ", "valence_spin_splitting_meV": 0, "valence_spin_splitting_coefficient_α_eV_Å": 0, "conduction_spin_splitting_meV": 0, "conduction_spin_splitting_coefficient_α_eV_Å": 0}, "ground_state": {"method": "r²SCAN+rVV10", "program": "dft", "energy_above_hull_meV_per_atom": 0, "magnetic_order": "none"}, "notes_on_the_results": {"notes": ["Without the coupling, neither edge is a threefold level that lies clear of the other bands, so no split-off energy is given."]}, "run_times": {"this_property": ["r²SCAN single point (28 atoms, 45 k-points): 7 s on 4 vCPUs (AMD EPYC).", "r²SCAN single point (28 atoms, 128 k-points): 6 s on 16 vCPUs (AMD EPYC).", "r²SCAN single point with band energies, 2 runs (28 atoms, 45 k-points): 5 s (bands at 48 k-points) and 5 s (bands at 28 k-points) on 16 vCPUs (AMD EPYC).", "r²SCAN single point with band energies (28 atoms, 45 k-points, bands at 15 k-points): 9 s on 4 vCPUs (AMD EPYC).", "r²SCAN+SOC single point with band energies (28 atoms, 45 k-points, with a search for the band edges over many further k-points): 10 s on 16 vCPUs (AMD EPYC).", "Together these used 8.0 vCPU-minutes."]}}